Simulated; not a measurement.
{"formula": "Fr2LiPd3F12", "space_group": "R-3m", "property": "relaxed structure and formation energy", "method": {"name": "r²SCAN", "program": "dft", "known_error": "On oxides and halides in our tests, it missed measured formation enthalpies by 0.07 eV per atom and volumes by 1% on average."}, "notes": ["A learned potential took the relaxation's first steps, and DFT finished it. No distortion of lower symmetry was looked for, except any that an order of spins or orbitals brings, so the crystal may be unstable against one.", "The values with spin–orbit coupling rest on a further run, with no atom moved and the spins started along c. All the others leave it out.", "The hull is built from a list of measured and predicted phases of these elements, in the same method. Most of those were relaxed by a learned potential and then loosely by DFT, which in a few left the potential's cell as it was.", "A label such as F1 counts that element's sites, in the structure's order.", "Our list of phases has no other structure of this formula, so none was compared.", "Nearly all the compounds of Fr from which the hull is built are copies of like elements' compounds, so a missing competing phase is likelier than usual.", "Francium has no stable isotope, so this crystal is radioactive.", "r²SCAN can choose the wrong magnetic order, or give one to a crystal that really has none."], "caution": "Some of these results are doubtful; see the notes after them.", "values": {"formation_energy_eV_per_atom": -2.074, "energy_above_hull_meV_per_atom": 13, "band_gap_eV": 0.53, "gap_is_direct": false, "least_direct_gap_eV": 0.8, "density_g_per_cm3": 5.59, "volume_Å3_per_atom": 16.5, "magnetic_order": "ferrimagnetic", "kind_of_order_is_decided_in_this_method": false, "net_moment_μB_per_formula_unit": 1.0, "formation_energy_with_spin_orbit_eV_per_atom": -2.077, "band_gap_with_spin_orbit_eV": 0.52, "dimensions_of_bonding": 3, "is_polar": false, "nearest_neighbours_Å": {"Pd–F": 1.92, "Li–F": 2.02, "Fr–F": 3.2}, "neighbours": {"Fr": "9 F (3 at 3.20, 3 at 3.25 and 3 at 3.53 Å) [9 more F at 3.87 to 3.88 Å]", "Li": "6 F at 2.02 Å [LiF₆ octahedron, angles 86 to 94°]", "Pd": "6 F (2 at 1.92 and 4 at 2.07 Å) [PdF₆ octahedron, angles 87 to 93°]", "F1": "2 Pd at 2.07 Å (135° apart) and 2 Fr at 3.25 and 3.53 Å", "F2": "1 Pd at 1.92 Å, 1 Li at 2.02 Å and 1 Fr at 3.20 Å"}, "shortest_distances_of_other_pairs_Å": {"Li–Pd": 3.67, "Pd–Pd": 3.83}, "lowest_mixture_of_other_formulas": [{"formula": "Fr2PdF6", "space_group": "Fm-3m", "share_of_atoms": 0.5, "formation_energy_eV_per_atom": -2.32, "structure_is_by_analogy": true}, {"formula": "PdF2", "space_group": "Pa-3", "share_of_atoms": 0.25, "formation_energy_eV_per_atom": -1.412, "structure_is_from": "the Materials Project"}, {"formula": "Li2PdF6", "space_group": "P4_2/mnm", "share_of_atoms": 0.25, "formation_energy_eV_per_atom": -2.296, "structure_is_from": "the Materials Project"}], "energy_above_that_mixture_meV_per_atom": 13}, "structure": {"cell": {"a": 7.652, "c": 17.572}, "sites": [["Fr", "6c", 0, 0, 0.3687], ["Li", "3a", 0, 0, 0], ["Pd", "9d", 0.5, 0, 0.5], ["F", "18h", 0.131, 0.869, 0.194], ["F", "18h", 0.1291, 0.8709, 0.9388]], "relaxed_in": "r²SCAN", "before_relaxation": {"source": "a guess, made by putting other elements into another crystal's structure, with its cell estimated from like compounds, by learned potentials and a fit to DFT's volumes", "space_group": "R-3m", "cell": {"a": 7.751, "c": 17.561}, "sites": [["Fr", "6c", 0, 0, 0.3621], ["Li", "3a", 0, 0, 0], ["Pd", "9d", 0.5, 0, 0.5], ["F", "18h", 0.1275, 0.8725, 0.1912], ["F", "18h", 0.1314, 0.8686, 0.9409]]}}, "notes_on_the_results": {"notes": ["Through its 6 F, Li shares corners with 6 Pd. Through its 6 F, Pd shares corners with 2 Li and 4 Pd (Pd–F–Pd 135°). That count leaves out Fr.", "The formation energy is relative to bcc Fr (a calculated form, as the solid has never been made), bcc Li, fcc Pd (ferromagnetic in r²SCAN, unlike the real metal; the moments lower that metal by about 10 meV per Pd atom) and F₂ molecules.", "The PdF₂ in the mixture lies 2 meV per atom below its usual form, which is in space group P4_2/mnm (COD 2310524).", "The relaxed crystal is itself among the listed phases, one built by analogy with a form of Cs₂LiPd₃F₁₂.", "The magnetic order is undecided, since the lowest states are too close to rank with confidence.", "The gap depends on the order: in r²SCAN and on the same k-points, another state, with opposed spins and no net moment, has a gap that is 0.15 eV wider.", "In its magnetic order, a distortion strains the crystal by up to 1.4% and shifts atoms by up to 0.06 Å, which is averaged out in the structure that is given. Before that averaging, 2/3 of Pd has 6 F (2 at 1.92, 2 at 2.06 and 2 at 2.09 Å) and 1/3 has 6 F (2 at 1.92 and 4 at 2.07 Å).", "The band gap is indirect, from the zone-boundary point k = (0.5, 0, 0.5) to Γ. Both edges of the gap belong to the majority spin. The least direct gap within one spin lies at a point near k = (0.5, 0, 0.13). Here k is in the reciprocal axes of the conventional cell.", "Without a U, the gap in r²SCAN of a compound with moments on an open d shell can be several times too narrow."]}, "run_times": {"relaxation_and_ground_state": ["The learned potential PET-MAD, first guess at the structure, which DFT may not use (18 atoms): 17 s on 4 vCPUs (AMD EPYC).", "r²SCAN single point, 3 runs (18 atoms): from 19 s (98 k-points, light settings) to 73 s (98 k-points, spin-polarised, light settings) on 4 vCPUs (Intel Xeon), summing to 2.6 min.", "r²SCAN single point, 10 runs (spin-polarised): from 13 s (18 atoms, 128 k-points, light settings) to 2.5 min (36 atoms, 108 k-points) on 16 vCPUs, summing to 11 min.", "r²SCAN relaxation, with its SCF unconverged (18 atoms, 5×5×5 k-mesh, spin-polarised, 2 steps): 2.4 min on 16 vCPUs (Intel Xeon).", "r²SCAN relaxation, 4 runs (spin-polarised): from 2.9 min to 9.0 min (both of those: 18 atoms, 5×5×5 k-mesh, 8 steps) on 16 vCPUs (Intel Xeon), summing to 20 min.", "r²SCAN single point with band energies, 4 runs (18 atoms, spin-polarised): from 24 s (48 k-points, bands at 16 k-points) to 2.5 min (6×6×6 k-mesh, bands at 144 k-points) on 16 vCPUs (Intel Xeon), summing to 5.6 min.", "r²SCAN+SOC single point with band energies (18 atoms, 48 k-points, bands at 16 k-points): 2.1 min on 16 vCPUs (Intel Xeon).", "Together these used 11 vCPU-hours."]}}